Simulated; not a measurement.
{"formula": "Y6PtSb2", "space_group": "P-62m", "property": "magnetic moments under pressure", "method": {"name": "r²SCAN+rVV10, from cells of slightly less and more volume with the shape and atoms relaxed, at 0 K", "program": "dft", "known_error": "In our tests of r²SCAN on three strongly magnetic metals, the net moment's fall with pressure was within 12% of the measured one in two of them, but three times too small in YFe₂, and in 29 crystals whose d ln m/d ln V was 1 or more, another meta-GGA found no magnetic order in half, and typically differed by a factor of two in the rest."}, "notes": ["The values leave out spin–orbit coupling.", "The remaining notes are on the crystal's structure and ground state.", "r²SCAN+rVV10 can give a metal moments that are too large, or that the real one lacks, and can choose the wrong order."], "structure": {"cell": {"a": 8.286, "c": 4.128}, "sites": [["Y", "3f", 0.4034, 0, 0], ["Y", "3g", 0.7568, 0, 0.5], ["Pt", "1a", 0, 0, 0], ["Sb", "2d", "1/3", "2/3", 0.5]], "relaxed_in": "r²SCAN+rVV10", "starting_structure": "a calculated one from the Alexandria database"}, "values": {"log_moment_slope_with_log_volume": 0.32, "hydrostatic_bulk_modulus_GPa": 70.2}, "ground_state": {"method": "r²SCAN+rVV10", "program": "dft", "energy_above_hull_meV_per_atom": 12, "magnetic_order": "ferromagnetic"}, "notes_on_the_results": {"notes": ["With 2% less and more volume (steps of 0.02 in ln V), and the shape and atoms relaxed, in the same magnetic order, the pressure changes by +1.46 and −1.35 GPa, which is a bulk modulus of 70.2 GPa. Each 1% of volume changes a by 0.31% and c by 0.38%.", "The integral of the spin density's size, which is 0.52 μB per atom, changes by −0.65% when squeezed and by +0.62% when stretched, so d ln m/d ln V is 0.32. The net moment changes by −0.029 and +0.025 μB per formula unit."]}, "run_times": {"this_property": ["r²SCAN+rVV10 relaxation in a fixed cell, 5 runs (9 atoms, 432 k-points, spin-polarised): from 33 s (2 steps) to 41 s (3 steps) on 16 vCPUs (AMD EPYC), summing to 3.0 min."]}}